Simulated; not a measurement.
{"formula": "C3H6N7NaO2", "space_group": "C2/c", "property": "effective masses", "method": {"name": "r²SCAN+rVV10 without spin–orbit coupling or phonons, as the bare bands' conductivity masses, averaged over each edge's carriers at 300 K", "program": "The DFT code and BoltzTraP2 26.3.1"}, "notes": ["A carrier's mass is the harmonic mean over directions.", "The distance to the next band is the least at one k-point, among the states within 0.1 eV of the edge.", "A density-of-states mass gives the effective density of states at 300 K, and can lie under the conductivity mass where a band isn't parabolic.", "Values are capped at 50 mₑ. A heavier mass is only rough, and the interpolation's noise can make it far too light.", "Coordinates of k are in the reciprocal axes of the conventional cell.", "The remaining notes are on the crystal's structure and ground state.", "The gap in r²SCAN+rVV10 is typically 20 to 30% too narrow, by our tests."], "caution": "Some of these results are doubtful; see the notes after them.", "values": {"electron_mass_mₑ": 11, "electron_masses_by_direction_mₑ": {"at 4° from c": 9.1, "along b": 12, "at 4° from the normal to the bc plane": 14}, "electron_density_of_states_mass_mₑ": 7.8, "effective_density_of_conduction_states_at_300_K_per_cm3": 5.4e+20, "conduction_bottom_at": "zone-boundary point k = (1, 0, 0)", "distance_to_the_next_conduction_band_eV": 0.0, "hole_mass_mₑ": 4.6, "hole_masses_by_direction_mₑ": {"along c": 1.6, "normal to the bc plane": "over 50", "along b": "over 50"}, "hole_density_of_states_mass_mₑ": 8.2, "effective_density_of_valence_states_at_300_K_per_cm3": 5.9e+20, "valence_top_at": "zone-boundary point k = (1, 0, 0)", "distance_to_the_next_valence_band_eV": 0.11}, "structure": {"cell": {"a": 12.855, "b": 10.727, "c": 12.511, "beta": 119.43}, "sites": [["Na", "4a", 0, 0, 0], ["Na", "4e", 0, 0.0069, 0.25], ["C", "8f", 0.0028, 0.4866, 0.8769], ["C", "8f", 0.1714, 0.3464, 0.7103], ["C", "8f", 0.2117, 0.4558, 0.2291], ["O", "8f", 0.0827, 0.1407, 0.4215], ["O", "8f", 0.0818, 0.1356, 0.9116], ["N", "8f", 0.0509, 0.4002, 0.4018], ["N", "8f", 0.0837, 0.3962, 0.9149], ["N", "8f", 0.1191, 0.4617, 0.6832], ["N", "8f", 0.1687, 0.4226, 0.4585], ["N", "8f", 0.1877, 0.4572, 0.966], ["N", "8f", 0.1868, 0.0164, 0.2194], ["N", "8f", 0.2129, 0.1429, 0.2315], ["H", "8f", 0.0542, 0.2269, 0.4045], ["H", "8f", 0.0831, 0.227, 0.9147], ["H", "8f", 0.1205, 0.2609, 0.6853], ["H", "8f", 0.1663, 0.1102, 0.9583], ["H", "8f", 0.1696, 0.1457, 0.4609], ["H", "8f", 0.1976, 0.356, 0.2215]], "relaxed_in": "r²SCAN+rVV10", "starting_structure": "a measured one from the Crystallography Open Database"}, "ground_state": {"method": "r²SCAN+rVV10", "program": "dft", "energy_above_hull_meV_per_atom": 222, "magnetic_order": "none"}, "notes_on_the_results": {"notes": ["Holes, whose edge lies at the zone-boundary point k = (1, 0, 0): 1.55 mₑ along c, 140 normal to the bc plane and 240 along b, with a harmonic mean of 4.56. Their density-of-states mass, with all bands and valleys, is 8.19 mₑ. At the edge's own wavevector, the next band lies 0.39 eV lower. Among the states within 0.1 eV of the edge, that vertical distance falls to about 0.11 eV."], "on_the_method": {"known_error": "We have no test on bands as narrow as its electrons' and holes', whose masses depend strongly on the functional, and whose real carriers often hop as small polarons."}}, "run_times": {"this_property": ["r²SCAN+rVV10 single point with band energies, 6 runs (76 atoms, 16 k-points): from 21 s (bands at 24 k-points) to 3.2 min (bands at 320 k-points) on 16 vCPUs, summing to 12 min.", "BoltzTraP2, band interpolation and Boltzmann transport (76 atoms, 7 bands, 627 irreducible k-points): 10 s on 4 vCPUs (Intel Xeon).", "Together these used 3.2 vCPU-hours."]}}